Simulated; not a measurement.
{"formula": "LiUVO6", "space_group": "P-1", "property": "relaxed structure and formation energy", "method": {"name": "r²SCAN", "program": "dft", "known_error": "On compounds of Pa to Cm in our tests, with or without rVV10, it missed over 50 measured formation enthalpies by 0.07 to 0.08 eV per atom and 147 volumes by 2.2% on average. Its competing phases and elements may have used any of our builds. Put on one zero, their energies agreed within 0.13 meV per atom in nine of ten, but about one magnetic run in fifty ended in another state."}, "notes": ["The values with spin–orbit coupling rest on a further run, with no atom moved. All the others leave it out. With Pa to Cm we haven't tested the coupling's effect on the formation energy against measurement, and it can differ much between functionals and between programs.", "The hull is built from a list of measured and predicted phases of these elements, in the same method. Most of those were relaxed by a learned potential and then loosely by DFT, which in a few left the potential's cell as it was.", "In our tests the cohesive energies of 22 transition metals missed by 0.4 eV per atom on average, and a compound carries its elements' errors in proportion.", "In our tests the cohesive energies of Th to Cm missed by up to 1 eV per atom.", "A label such as U1 counts that element's sites, in the structure's order.", "The formation energy is relative to bcc Li, α-U, bcc V and O₂ molecules.", "Our list of phases has no other structure of this formula, so none was compared.", "Uranium has no stable isotope, so this crystal is radioactive.", "Where empty 5f levels set the gap, that in r²SCAN can be far narrower than a hybrid functional's, and we haven't tested it against measurement.", "With spin–orbit coupling a gap in r²SCAN is usually too narrow, so it needn't be nearer the real one than the gap without."], "structure": {"cell": {"a": 5.57, "b": 5.497, "c": 9.633, "alpha": 86.75, "beta": 79.38, "gamma": 84.64}, "sites": [["Li", "2i", 0.093, 0.5057, 0.2419], ["U", "1a", 0, 0, 0], ["U", "1h", 0.5, 0.5, 0.5], ["V", "2i", 0.3767, -0.0004, 0.2604], ["O", "2i", 0.1116, 0.7017, 0.064], ["O", "2i", 0.1501, 0.1537, 0.1803], ["O", "2i", 0.2127, 0.4791, 0.6215], ["O", "2i", 0.3019, 0.7187, 0.3376], ["O", "2i", 0.3606, 0.039, 0.8594], ["O", "2i", 0.4218, 0.1794, 0.388]], "relaxed_in": "r²SCAN", "before_relaxation": {"source": "a guess, made by putting other elements into another crystal's structure, and relaxing or resizing it with learned potentials", "space_group": "P-1", "cell": {"a": 5.454, "b": 5.597, "c": 9.719, "alpha": 84.39, "beta": 80.6, "gamma": 81.99}, "sites": [["Li", "2i", 0.1024, 0.5035, 0.2519], ["U", "1a", 0, 0, 0], ["U", "1h", 0.5, 0.5, 0.5], ["V", "2i", 0.373, 0.0195, 0.2599], ["O", "2i", 0.1305, 0.7071, 0.0758], ["O", "2i", 0.1422, 0.1689, 0.1691], ["O", "2i", 0.2084, 0.4904, 0.6218], ["O", "2i", 0.298, 0.7467, 0.3449], ["O", "2i", 0.3523, 0.0272, 0.8513], ["O", "2i", 0.3973, 0.2152, 0.3798]]}}, "values": {"formation_energy_eV_per_atom": -2.866, "energy_above_hull_meV_per_atom": 0, "cohesive_energy_eV_per_atom": 6.06, "band_gap_eV": 2.54, "gap_is_direct": false, "least_direct_gap_eV": 2.57, "density_g_per_cm3": 4.51, "volume_Å3_per_atom": 16.02, "magnetic_order": "none", "formation_energy_with_spin_orbit_eV_per_atom": -2.884, "band_gap_with_spin_orbit_eV": 2.23, "least_direct_gap_with_spin_orbit_eV": 2.33, "dimensions_of_bonding": 3, "is_polar": false, "nearest_neighbours_Å": {"V–O": 1.69, "U–O": 1.81, "Li–O": 1.95}, "neighbours": {"Li": "4 O at 1.95 to 2.09 Å [LiO₄, with angles of 97 to 132°]", "U1 and U2": "6 O (2 at 1.81 and 4 at 2.23 to 2.30 Å, the nearest two 180° apart) [UO₆ octahedron, uneven bonds, angles 83 to 97°]", "V": "4 O (2 at 1.69 and 2 at 1.73 Å) [VO₄ tetrahedron, angles 107 to 114°]", "O1 and O3": "1 U at 1.81 Å and 1 Li at 1.95 to 1.96 Å", "O2 and O4": "1 V at 1.73 Å, 1 Li at 2.04 to 2.09 Å and 1 U at 2.29 to 2.30 Å", "O5 and O6": "1 V at 1.69 Å and 1 U at 2.23 Å"}, "shortest_distances_of_other_pairs_Å": {"Li–V": 3.08, "Li–U": 3.54, "U–V": 3.55}, "lowest_mixture_of_other_formulas": [{"formula": "Li2U3V2O15", "space_group": "I4_1/amd", "share_of_atoms": 0.815, "formation_energy_eV_per_atom": -2.941, "structure_is_from": "the Materials Project"}, {"formula": "LiVO3", "space_group": "C2/c", "share_of_atoms": 0.185, "formation_energy_eV_per_atom": -2.531, "structure_is_from": "the Materials Project"}], "energy_above_that_mixture_meV_per_atom": -1}, "notes_on_the_results": {"notes": ["DFT reaches this structure both by itself and after a learned potential has taken the relaxation's first steps. No distortion of lower symmetry was looked for, except any that an order of spins or orbitals brings, so the crystal may be unstable against one.", "Through its 4 O, Li shares corners with 4 U and 2 V. Through its 6 O, each U shares corners with 4 Li and 4 V. Through its 4 O, V shares corners with 2 Li and 4 U.", "No moments survive from a start with parallel spins.", "The band gap is indirect, from the zone-boundary point k = (0.5, 0.5, 0) to the zone-boundary point k = (0.5, 0, 0.5). The least direct gap lies at the zone-boundary point k = (0.5, 0.5, 0). Here k is in the reciprocal axes of the conventional cell."]}, "run_times": {"relaxation_and_ground_state": ["The learned potential PET-OMat, first guess at the structure, which DFT may not use (18 atoms): 14 s on 4 vCPUs (AMD EPYC).", "r²SCAN single point, 3 runs (18 atoms): from 14 s (32 k-points, spin-polarised) to 22 s (147 k-points) on 16 vCPUs (Intel Xeon), summing to 54 s.", "r²SCAN single point (18 atoms, 24 k-points): 19 s on 4 vCPUs (Intel Xeon).", "r²SCAN relaxation, 2 runs (18 atoms): 86 s (24 k-points, 10 steps) and 94 s (32 k-points, 12 steps) on 16 vCPUs (Intel Xeon).", "r²SCAN single point with band energies, 3 runs (18 atoms, 36 k-points): from 10 s (bands at 30 k-points) to 21 s (bands at 132 k-points) on 16 vCPUs (Intel Xeon), summing to 45 s.", "r²SCAN+SOC single point with band energies, 2 runs (18 atoms, 24 k-points): 19 s (with a search for the band edges over many further k-points) and 37 s (bands at 13 k-points) on 16 vCPUs (Intel Xeon).", "Together these used 92 vCPU-minutes."]}}